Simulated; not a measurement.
{"formula": "K2PbSnS4", "space_group": "Pmn2_1", "property": "orbital make-up of the electronic states", "method": {"name": "r²SCAN+rVV10, with Löwdin's projections of the states", "program": "our DFT code", "known_error": "In our tests on 61 crystals, our DFT code and VASP agreed within 0.05 eV on a centre and 1 point on a share nine times in ten, but another choice of orbitals often changes a share by 10 to 60% of itself, and typically moves a centre by 0.1 eV, or by 0.3 for an early metal's d and 0.7 for a metal's p."}, "notes": ["Our DFT code projects the states on free atoms' orbitals, made orthogonal by Löwdin's method, and our own script averages over energy, so counts and shares are approximate.", "A shell's centre is the mean energy of the middle 80% of its filled states, over all its element's atoms, and its marks are the means around their 10% and 90% points. Its count includes its share of the bonds, so a formally empty shell has one too.", "Energies are from the valence-band top, and states are counted down to −17 eV. A shell may have gaps between its marks, so its centre is a mean and needn't be a level. Weight in a distant band can pull a mark far out, and the centre too.", "The shares of the highest filled and the lowest empty state are means over any states that are degenerate with them. Those within 0.3 eV can differ, since a flatter band nearby can outweigh that state.", "The rest of the states lies in shells that aren't named, such as most elements' outer s, or in no orbital, as between the atoms. Most metals' empty p shells aren't projected on, so their neighbours' counts and shares take in part of that weight.", "These states are calculated without spin–orbit coupling, which would split Pb 6p and Sn 5p.", "The remaining notes are on the crystal's structure and ground state.", "The gap in r²SCAN+rVV10 is typically 20 to 30% too narrow, by our tests.", "With spin–orbit coupling a gap in r²SCAN+rVV10 is usually too narrow, so it needn't be nearer the real one than the gap without."], "values": {"filled_shells": {"K 3p": {"electrons_per_atom": 6.0, "centre_eV": -12.77, "lower_mark_eV": -13.0, "upper_mark_eV": -12.3}, "Pb 6s": {"electrons_per_atom": 1.9, "centre_eV": -6.73, "lower_mark_eV": -9.5, "upper_mark_eV": -1.5}, "Pb 6p": {"electrons_per_atom": 1.6, "centre_eV": null, "lower_mark_eV": null, "upper_mark_eV": -0.9}, "Sn 5s": {"electrons_per_atom": 1.2, "centre_eV": -7.88, "lower_mark_eV": -12.8, "upper_mark_eV": -5.4}, "Sn 5p": {"electrons_per_atom": 2.0, "centre_eV": null, "lower_mark_eV": null, "upper_mark_eV": -2.0}, "S 3p": {"electrons_per_atom": 4.9, "centre_eV": -1.48, "lower_mark_eV": -4.1, "upper_mark_eV": -0.5}}, "shares_within_0.3_eV_of_the_valence_band_top_percent": {"S 3p": 82, "Pb 6s": 9, "Pb 6p": 5, "Sn 5p": 1, "the rest": 3}, "shares_within_0.3_eV_of_the_conduction_band_bottom_percent": {"S 3p": 33, "Pb 6p": 24, "Sn 5s": 21, "Sn 5p": 3, "Pb 6s": 2, "the rest": 18}, "shares_of_the_highest_filled_state_percent": {"S 3p": 84, "Pb 6s": 10, "Pb 6p": 4, "the rest": 2}, "shares_of_the_lowest_empty_state_percent": {"S 3p": 31, "Pb 6p": 28, "Sn 5s": 16, "Sn 5p": 7, "Pb 6s": 2, "the rest": 16}}, "structure": {"cell": {"a": 9.837, "b": 8.35, "c": 6.303}, "sites": [["K", "4b", 0.2552, 0.1659, 0], ["Pb", "2a", 0, 0.3099, 0.4826], ["Sn", "2a", 0, 0.6453, 0.9379], ["S", "2a", 0, 0.3705, 0.0563], ["S", "2a", 0, 0.6153, 0.5526], ["S", "4b", 0.2039, 0.7913, 0.0095]], "relaxed_in": "r²SCAN+rVV10", "starting_structure": "a calculated one from the Alexandria database"}, "ground_state": {"method": "r²SCAN+rVV10", "program": "our DFT code", "energy_above_hull_meV_per_atom": 74, "magnetic_order": "none"}, "notes_on_the_results": {"notes": ["Part of Pb 6p lies far down, among the s bands, which pull its lower mark down to −11.0 eV, and can pull its centre too, which comes out at −2.94 eV, so neither is given as a value.", "Part of Sn 5p lies far down, among the s bands, which pull its lower mark down to −11.7 eV, and can pull its centre too, which comes out at −5.15 eV, so neither is given as a value.", "The highest energy at which K 3p holds most of the states is −12.38 eV, with no empty range between that and the next filled states."]}, "run_times": {"this_property": ["Our DFT code, r²SCAN+rVV10 single point with density of states (16 atoms, 36 k-points, 378-point k-mesh for the density of states): 93 s on 16 vCPUs (Intel Xeon)."]}}